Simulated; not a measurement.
{"material": "amorphous Ta₆₆Bi₁₄La₁₂Zr₈ oxide", "family": "optical oxide films and glasses", "design": {"base": "Ta", "second": "La", "second_percent": 12, "third": "Zr", "third_percent": 8, "fourth": "Bi", "fourth_percent": 14}, "nominal_atomic_percent": {"Bi": 4.38, "La": 3.75, "O": 68.75, "Ta": 20.62, "Zr": 2.5}, "method": "One cell of this glass, which learned potentials quenched from the melt and DFT then relaxed. One cell's values scatter about the glass's. Springs kept the hot anions from pairing. So fast a quench leaves more disorder than a real glass has, and the composition may really crystallise or unmix. VASP then calculated the cells in r²SCAN+rVV10 at one k-point, without spin. A cell counts as relaxed if no force is over 0.15 eV/Å. A learned potential proposes how the ions follow a strain or a field, and directions in which it slides are pinned. That can leave one cell's modulus a fifth too high. The moduli are Voigt's averages, an upper bound. Neighbours are counted within 1.32 times the cation's usual distance to its three nearest anions, and their means are over the cations. The mean bond length averages each kind of bond's median. The formation energy is from the elements' crystals and molecules, whose runs had their own cutoff and k-meshes, with no correction. The electrons' responses are plain r²SCAN's. The spectrum is of independent electrons on a finer mesh, with the empty bands raised by HSE06's shift. Tauc's line is fitted where α is 30,000 to 200,000 per cm, and no gap is given where it ends well below the cells' lowest transitions. The index is at 633 nm, from ε∞ in a finite field, with that spectrum's dispersion.", "check_against_measurements": {"summary": "Against measurements on dense films and bulk glasses of oxides and oxynitrides, this method's mean error, and its root-mean-square error in a change, were: density 1% low and 5% (45 cases); Young's modulus 18% low and 21% (29 cases); index 1% high and 3% (34 cases); dielectric constant κ 3% low and 37% (76 cases); Tauc gap 13% low and 23% (31 cases, and 1 with no value). Over amorphous materials of all sorts, they were 1% high and 2% for 50 bond lengths, and 1% high and 13% for 53 coordination numbers. No formation energy or thermal conductivity was compared.", "properties": {"density": {"bar": "met", "least_change_taken_as_resolved": "12%"}, "Young's modulus": {"bar": "missed, with an error in a change of 21% (23% among films), against a bar of 11% and 64% for predicting no change", "least_change_taken_as_resolved": "26%"}, "refractive index": {"bar": "missed, with an error in a change of 4.1% among films, against a bar of 3.5% and 19% for predicting no change", "least_change_taken_as_resolved": "7%"}, "dielectric constant κ": {"bar": "missed, with an error in a change of 37% (45% among films), against a bar of 15% and 90% for predicting no change", "least_change_taken_as_resolved": "57%"}, "Tauc gap": {"bar": "missed, with an error in a change of 23%, against a bar of 9% and 39% for predicting no change", "least_change_taken_as_resolved": "26%"}, "mean bond length": {"bar": "missed, with an error in a change of 2.7% among films, against a bar of 2% and 22% for predicting no change", "least_change_taken_as_resolved": "4%"}, "mean coordination number": {"bar": "missed, with an error in a change of 13% (15% among films), against a bar of 10% and 69% for predicting no change", "least_change_taken_as_resolved": "17%"}}}, "atoms_in_the_cell": {"Bi": 5, "La": 4, "O": 70, "Ta": 21, "Zr": 2}, "density_g_per_cm3": 7.814, "youngs_modulus_gpa": 77.028, "mean_coordination": 6.094, "mean_bond_length_angstrom": 2.116, "formation_energy_ev_per_atom": -2.979, "static_dielectric_constant": 23.023, "refractive_index": 2.167, "tauc_gap_ev": 4.425, "bulk_modulus_gpa": 88.334, "shear_modulus_gpa": 28.431, "electronic_dielectric_constant": 4.498, "hse06_gap_between_levels_at_gamma_ev": 4.299, "failures": [], "structure_from_the_learned_potential": {"cubic_cell_side_angstrom": 11.29, "positions_angstrom": {"Bi": [[4.071, 1.959, 4.976], [7.589, 7.25, 2.391], [5.703, 1.354, 0.879], [8.992, 1.138, 9.939], [3.358, 9.473, 6.521]], "La": [[4.448, 4.693, 1.356], [5.138, 7.746, 9.922], [0.514, 2.959, 8.921], [8.888, 2.937, 2.409]], "O": [[2.61, 3.239, 0.648], [9.625, 9.137, 8.159], [3.049, 9.087, 2.908], [11.129, 5.76, 1.645], [4.677, 3.298, 7.384], [3.979, 6.208, 8.553], [1.862, 6.271, 7.344], [5.234, 8.447, 7.496], [6.782, 3.687, 1.134], [2.204, 1.557, 8.213], [9.472, 3.807, 11.265], [0.098, 2.946, 6.616], [7.46, 9.809, 2.987], [2.768, 11.283, 10.508], [11.278, 8.375, 5.836], [3.273, 5.987, 11.046], [10.08, 10.424, 5.225], [5.28, 0.244, 4.449], [6.833, 4.543, 8.725], [4.968, 5.655, 3.517], [8.272, 8.722, 0.838], [5.763, 3.186, 4.696], [10.135, 2.98, 4.484], [8.446, 5.869, 0.805], [0.034, 5.428, 4.649], [7.74, 4.766, 3.388], [7.648, 6.936, 7.291], [2.435, 4.117, 5.788], [8.836, 5.677, 9.62], [10.298, 7.468, 10.68], [7.154, 2.631, 10.205], [7.197, 0.898, 2.462], [9.17, 1.033, 0.882], [3.851, 2.416, 2.834], [0.463, 10.215, 8.912], [6.948, 11.127, 11.286], [1.315, 10.585, 6.5], [2.513, 4.185, 8.714], [5.968, 5.707, 10.979], [0.496, 8.04, 3.035], [10.084, 0.732, 7.403], [7.357, 1.813, 7.442], [1.571, 7.699, 9.556], [4.999, 1.517, 9.429], [11.129, 1.281, 10.41], [2.097, 6.843, 4.711], [7.0, 6.845, 4.768], [0.052, 2.169, 1.87], [9.202, 7.947, 3.796], [0.48, 5.135, 10.136], [1.527, 4.196, 3.088], [8.15, 1.232, 4.939], [9.392, 3.487, 8.109], [4.226, 0.045, 7.015], [9.488, 10.377, 10.779], [4.629, 10.961, 1.558], [5.329, 7.804, 1.976], [3.408, 8.892, 11.275], [10.124, 10.402, 2.355], [7.321, 8.413, 9.678], [4.912, 8.29, 4.886], [10.336, 5.962, 7.119], [1.562, 1.909, 4.232], [2.805, 6.435, 2.226], [5.075, 5.621, 6.161], [1.018, 9.842, 0.498], [7.908, 4.343, 6.151], [3.224, 9.724, 8.681], [7.199, 9.739, 5.704], [1.928, 0.48, 1.806]], "Ta": [[7.052, 11.155, 4.344], [6.504, 4.896, 4.756], [3.518, 0.501, 8.782], [10.25, 5.623, 11.28], [0.553, 6.626, 6.081], [4.171, 7.48, 3.343], [2.242, 5.9, 9.579], [6.509, 8.046, 6.179], [8.194, 10.561, 1.325], [10.479, 9.17, 3.838], [0.714, 3.4, 4.909], [10.876, 10.322, 7.032], [3.018, 10.135, 1.364], [3.629, 4.905, 7.097], [6.192, 2.746, 8.449], [1.742, 9.512, 10.012], [9.094, 8.707, 9.917], [1.162, 6.219, 3.062], [1.988, 2.454, 2.18], [8.629, 5.325, 7.734], [7.451, 4.569, 10.835]], "Zr": [[11.243, 0.369, 0.904], [9.251, 2.371, 6.341]]}}, "structure_relaxed_by_dft": {"cubic_cell_side_angstrom": 11.252, "positions_angstrom": {"Bi": [[4.038, 1.936, 4.956], [7.556, 7.222, 2.41], [5.666, 1.372, 0.808], [8.937, 1.107, 9.863], [3.338, 9.411, 6.492]], "La": [[4.452, 4.7, 1.382], [5.097, 7.752, 9.913], [0.493, 2.936, 8.891], [8.827, 2.927, 2.393]], "O": [[2.641, 3.216, 0.609], [9.603, 9.104, 8.162], [3.041, 9.095, 2.968], [11.099, 5.736, 1.653], [4.671, 3.281, 7.342], [3.975, 6.184, 8.541], [1.89, 6.273, 7.334], [5.213, 8.426, 7.492], [6.728, 3.655, 1.126], [2.177, 1.536, 8.194], [9.406, 3.777, 11.176], [0.095, 2.893, 6.572], [7.428, 9.753, 2.961], [2.768, 11.233, 10.503], [11.234, 8.37, 5.843], [3.274, 5.959, 11.021], [10.03, 10.431, 5.203], [5.242, 0.203, 4.427], [6.836, 4.516, 8.706], [4.925, 5.633, 3.544], [8.215, 8.689, 0.784], [5.755, 3.162, 4.679], [10.1, 3.013, 4.439], [8.427, 5.819, 0.827], [0.063, 5.429, 4.626], [7.704, 4.786, 3.364], [7.651, 6.912, 7.245], [2.42, 4.137, 5.755], [8.811, 5.707, 9.589], [10.296, 7.446, 10.689], [7.111, 2.606, 10.179], [7.162, 0.876, 2.421], [9.123, 1.042, 0.86], [3.858, 2.408, 2.807], [0.467, 10.19, 8.887], [6.93, 11.092, 11.182], [1.311, 10.556, 6.495], [2.502, 4.16, 8.651], [5.973, 5.727, 10.968], [0.518, 8.038, 3.032], [10.017, 0.731, 7.408], [7.34, 1.771, 7.421], [1.539, 7.651, 9.524], [4.986, 1.489, 9.409], [11.081, 1.271, 10.36], [2.132, 6.848, 4.695], [6.965, 6.848, 4.734], [0.05, 2.181, 1.845], [9.19, 7.92, 3.799], [0.486, 5.089, 10.119], [1.561, 4.191, 3.067], [8.117, 1.253, 4.886], [9.366, 3.473, 8.084], [4.202, 0.04, 6.986], [9.484, 10.34, 10.753], [4.636, 10.895, 1.533], [5.297, 7.773, 1.995], [3.361, 8.825, 0.016], [10.064, 10.363, 2.323], [7.277, 8.37, 9.614], [4.886, 8.289, 4.907], [10.34, 5.927, 7.094], [1.578, 1.897, 4.205], [2.8, 6.446, 2.205], [5.104, 5.632, 6.175], [1.007, 9.805, 0.516], [7.893, 4.324, 6.125], [3.223, 9.667, 8.681], [7.192, 9.725, 5.696], [1.919, 0.479, 1.804]], "Ta": [[7.023, 11.112, 4.309], [6.475, 4.885, 4.754], [3.496, 0.482, 8.759], [10.214, 5.601, 11.248], [0.586, 6.626, 6.062], [4.126, 7.465, 3.366], [2.23, 5.868, 9.558], [6.489, 8.033, 6.168], [8.15, 10.537, 1.299], [10.451, 9.164, 3.832], [0.716, 3.394, 4.877], [10.823, 10.285, 7.023], [3.008, 10.098, 1.383], [3.623, 4.902, 7.079], [6.168, 2.717, 8.415], [1.727, 9.462, 9.999], [9.042, 8.652, 9.925], [1.156, 6.206, 3.04], [1.991, 2.449, 2.144], [8.622, 5.31, 7.705], [7.426, 4.55, 10.78]], "Zr": [[11.185, 0.364, 0.893], [9.22, 2.362, 6.296]]}}, "run_times": ["melt and quench on the learned potential PET-MAD-S 1.6 (with VASP's single points, to correct its pressure), 6 runs (99 to 103 atoms): 7,829 to 9,067 s each on 4 vCPUs (AMD EPYC).", "r²SCAN+rVV10 relaxation in VASP, 6 runs (99 to 103 atoms): 656 to 3,435 s each on 16 vCPUs (AMD EPYC, Intel Xeon).", "r²SCAN response to a field in VASP, 4 runs (99 to 102 atoms): 1,529 to 3,345 s each on 16 vCPUs (Intel Xeon).", "r²SCAN response to a field in VASP (again, by damped steps, as the Born charges had missed their sum rule), 4 runs (99 to 102 atoms): 2,303 to 5,988 s each on 16 vCPUs (AMD EPYC, Intel Xeon).", "r²SCAN+rVV10 force constants in VASP, 4 runs (99 to 102 atoms): 649 to 1,115 s each on 16 vCPUs (AMD EPYC, Intel Xeon).", "r²SCAN+rVV10 elastic constants in VASP, 6 runs (99 to 103 atoms): 1,047 to 2,082 s each on 16 vCPUs (AMD EPYC, Intel Xeon).", "HSE06 levels in VASP, 4 runs (99 to 102 atoms): 445 to 640 s each on 16 vCPUs (AMD EPYC, Intel Xeon).", "r²SCAN optical spectrum in VASP, 4 runs (99 to 102 atoms): 738 to 2,422 s each on 16 vCPUs (AMD EPYC, Intel Xeon)."]}